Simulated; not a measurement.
{"formula": "Rb2CuBr4", "space_group": "P4/mmm", "property": "magnetic ground state among collinear orders", "method": {"name": "r²SCAN+U+rVV10 (U = 3 eV on Cu)", "program": "dft", "known_error": "It can choose the wrong order, or give one to a crystal that really has none, and on three antiferromagnets of divalent Cu in our tests, r²SCAN with a U made the strongest coupling 1.3 to 1.9 times the measured one. Its competing phases and elements may have used any of our builds. Put on one zero, their energies agreed within 0.13 meV per atom in nine of ten, but about one magnetic run in fifty ended in another state."}, "notes": ["The moments are spins alone, and a site's is that within a sphere whose radius is about 0.4 of its atom's shortest bond.", "In our tests on five chlorides and bromides, the gap in r²SCAN with a U was up to 1.5 eV too narrow."], "caution": "Some of these results are doubtful; see the notes after them.", "structure": {"cell": {"a": 7.55, "c": 4.424}, "sites": [["Rb", "2e", 0, 0.5, 0.5], ["Cu", "1a", 0, 0, 0], ["Br", "4j", 0.2276, 0.2276, 0]], "relaxed_in": "r²SCAN+U+rVV10 (U = 3 eV on Cu)", "starting_structure": "a calculated one, made by putting other elements into a structure from the Materials Project or the Crystallography Open Database and relaxing it with the learned potential PET-OMat"}, "values": {"magnetic_order": "antiferromagnetic", "kind_of_order_is_decided_in_this_method": true, "net_moment_μB_per_formula_unit": 0.0, "site_moments_μB": {"Cu": [0.45, -0.45], "Br": [0.09, -0.09]}, "list_of_orders": [{"order": "the ground state's order (spins opposed in all of the Cu–Cu pairs at 4.41 Å and all at 7.58 Å)", "energy_meV_per_magnetic_atom": -17.4}, {"order": "spins opposed in none of the Cu–Cu pairs at 4.41 Å and all at 7.58 Å", "energy_meV_per_magnetic_atom": -17.0}, {"order": "spins opposed in all of the Cu–Cu pairs at 4.41 Å and half at 7.58 Å", "energy_meV_per_magnetic_atom": -9.3}, {"order": "spins opposed in none of the Cu–Cu pairs at 4.41 Å and half at 7.58 Å", "energy_meV_per_magnetic_atom": -8.9}, {"order": "parallel spins", "energy_meV_per_magnetic_atom": 0}]}, "ground_state": {"method": "r²SCAN+U+rVV10", "program": "dft", "energy_above_hull_meV_per_atom": 19}, "notes_on_the_results": {"notes": ["By their coarse meshes of k-points, the list's energies can be several meV off.", "Another structure of this formula, one built by analogy in space group Cmce, lies 14 meV per atom below the crystal.", "Spins are opposed in all of the Cu–Cu pairs at 4.42 Å. The spins form alternating (111) layers, 3.4 Å apart.", "This is the lowest state found from seven collinear starts. The list's distances and energies, per Cu, are from rougher runs with fewer k-points, on the structure relaxed from parallel spins. With the two compared states relaxed and with the full k-points, this state lies 18.1 meV per Cu below parallel spins. The list leaves out further states, from −0.4 up.", "The electrons with a U may settle in several states, and this is the lowest that a search found in this cell."]}}